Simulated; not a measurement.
{"subject": "A step of wet etching: the Si–N bond of SiF₃–NHSi(NH₂)₃, attacked in water by HF, with 3 further water molecules", "context": "The cluster is a free molecule that stands for one site of silicon nitride, with no lattice to hold it. The etchant is met in dilute HF. Clusters and etchants are crossed systematically, so this needn't be a workable etch, and one step's rate isn't a film's etch rate.", "cluster_smiles": "N[Si](N)(N)[NH:2][Si:1](F)(F)F", "etchant_smiles": "[FH:3]", "numbered_atoms": "1 is the centre, 2 leaves it, and 3 or an atom like it attacks. Protons on N, O, S and halogens are free to move, so the names are of the starting forms.", "total_charge": 0, "method": {"search": "A learned potential (OrbMol-v2), with a correction for the solvent that we fitted to DFT, searched at random for the complexes, intermediates and saddles, with protons passing directly or by way of the other molecules. It kept only paths on which the named etchant breaks the named bond, though a water may bind the centre too, and which leave the cluster's other bonds whole. So an attack by another of the molecules, on another bond or on a capping group may be faster. Most of that search ran on a quicker network that we taught to copy the potential, which then refined the lowest. All structures are closed shells, so no path by way of radicals, or of the solid's own electrons and holes, was searched.", "structures_and_vibrations": "B3LYP-D4 in PySCF, in a C-PCM continuum of water with SMD's radii (but at least 2 Å for metals), then converged the lowest candidates, followed each saddle downhill to both its ends by relaxations in short steps, and gave the vibrations, by differences of its forces. Its basis is def2-SVP on H to F, and def2-TZVP on heavier atoms without the main groups' f functions, with diffuse functions on N, chalcogens and halogens. Every structure, vibration and energy here is from DFT or beyond. ", "energies": "Final energies are single points by PySCF, in the def2-TZVPD basis with density fitting, in SMD's continuum of water at 25 °C, with SMD18's radii for Br and I and at least 2 Å for each metal. Elements past Kr have def2's scalar-relativistic core potentials, and there is no other relativity, no spin–orbit coupling and no counterpoise correction. The second continuum is C-PCM, with 1.2 times the van der Waals radii (1.32 Å for H, and at least 2.4 Å for metals) and no surface tensions. The values in a vacuum are on the same structures. There most ions with two or more negative charges don't bind their last electrons, which only the basis holds in. CCSD(T) is a composite estimate of its basis limit in a vacuum, with ωB97M-V's solvation energy added: Hartree–Fock in quadruple zeta, MP2's correlation extrapolated from triple and quadruple zeta (both by PySCF), and Psi4's DLPNO-CCSD(T) less its local MP2 in triple zeta, with its normal cut-offs, but for a tight one on pairs and looser ones on triples. The bases are jun-cc-pV(n+d)Z for H, B to F and Al to Cl, cc-pwCVnZ for the d block, and aug-cc-pwCVnZ less its highest diffuse shell for the heavier p block, with core potentials from Cu on. The d block's outer cores and the heavier p block's d shells are correlated, and other cores are frozen. On 14 small reactions of ours, the local approximation was 0.014 eV (0.6% of their mean size) from canonical CCSD(T) on average, and at most 0.04 eV (3%), and bound every complex a little too weakly.", "charges_and_bond_orders": "Charges, Wiberg's bond orders (both in intrinsic atomic orbitals) and frontier levels are ωB97M-V's in SMD. Atoms are numbered by their lines in that point's own structure, and angles are in degrees.", "free_energies": "A free energy adds to each method's energy the zero-point and thermal terms of a rigid rotor and harmonic oscillator, with Grimme's free-rotor entropy for soft modes, at 1 mol/L. Each state is the lowest arrangement that was found for it, with no symmetry number or entropy of conformers, so values are for one bond. Changes of conformer and of hydrogen bonds, the moves of protons away from an intermediate's centre or within the reactants' and products' complexes, and a metal's uptake of water are all taken to be fast.", "barriers_and_rates": "The barrier is the largest rise in free energy along the path, from the separate reactants, their complex, or any intermediate that is reached before that rise's top. B3LYP-D4, with estimated thermal terms, judges which minima off the path are so reached. But where such a minimum seemed deep enough to raise the barrier, and its way in lay within about 30 kJ/mol of that top, ωB97M-V at 25 °C settles it for all methods. Every method's barrier is along the path that is lowest by ωB97M-V, which needn't be its own lowest. Rates are Eyring's, with no tunnelling or recrossing. The continuum is that of pure water at 25 °C at every temperature, which is a rough stand-in for a hot or concentrated bath, and its own entropy is counted in the energy. Bringing molecules together costs a gas's entropy here, so a barrier from the separate reactants probably grows too fast with temperature, by roughly 15 kJ/mol in 100 K, and these rates give no reliable activation energy."}, "known_errors": "These calculations missed their check against measurements, in every method. On 31 measured rates of molecules in water, ωB97M-V's barriers are 13 kJ/mol (17%) off on average, which is over a hundredfold in rate. It orders 49 of 53 clearly different pairs of molecules' rates rightly, but its differences are about as far off as the measured ones are large. Against 19 etch rates of Si, Ge and their compounds, each taken as one site's barrier, it's 27 kJ/mol (30%) off, and orders only 16 of 21 clear pairs rightly, so it doesn't predict selectivities. Its 22 activation energies are 30 kJ/mol (51%) too low on average. No molecule tested an oxidation, fluoride's attack on Si, or any bond of Si or Ge but Si–O, and nothing tested HfO₂, ZrO₂, a low-k film or any III–V compound but AlN. For Si–N bonds, ωB97M-V's barriers are 38 kJ/mol (40%) too low on average against six etch rates of silicon nitride, and they wrongly make it faster than silica in dilute HF. In our own tests, three new searches in place of the one, with an earlier and less thorough way of following them up, moved 102 barriers by 4 kJ/mol (6%) on average, 13 of them by over 10, and by at most 26. Converging and vibrating the structures again in a triple-zeta basis on every atom moved 21 smaller cases' barriers by 1.2 kJ/mol (1.4%) on average, and by at most 4. The forces leave out the grid's response. Adding it, on a finer grid, moved 34 structures' free energies by 0.3 kJ/mol on average (0.4% of a typical barrier), and by at most 3.", "separate_reactants": {"about": "The zero of every level is the cluster alone at 1 mol/L, and the etchant together with its waters at 1 mol/L, each in the continuum.", "cluster": {"centre": "Si6", "centre's_charge": 2.07, "centre's_neighbours": [{"atoms": "Si6–N5", "group": "NH(Si), which leaves", "length_ang": 1.663, "bond_order": 0.88, "charge": -1.23, "hydrogen_bonds_accepted": 0}, {"atoms": "Si6–F7", "group": "F", "length_ang": 1.598, "bond_order": 0.64, "charge": -0.58, "hydrogen_bonds_accepted": 0, "angle_from_the_leaving_atom": 115}, {"atoms": "Si6–F8", "group": "F", "length_ang": 1.597, "bond_order": 0.64, "charge": -0.57, "hydrogen_bonds_accepted": 0, "angle_from_the_leaving_atom": 115}, {"atoms": "Si6–F9", "group": "F", "length_ang": 1.597, "bond_order": 0.65, "charge": -0.57, "hydrogen_bonds_accepted": 0, "angle_from_the_leaving_atom": 111}], "highest_filled_eV": -9.478, "lowest_empty_eV": 0.656}, "etchant_with_its_waters": {"molecules": "HF + 3 H₂O", "highest_filled_eV": -11.694}}, "mechanism": "associative: the centre takes a new group, and the bond breaks afterwards", "lowest_path_found": [{"point": "the reactants' complex", "molecules": "Si₂H₈N₄F₃⁺ + F⁻ + 3 H₂O", "free_energy_at_25_C_kJ_per_mol": {"ωB97M-V": 5.7, "PBE0-D3(BJ)": -1.4, "r²SCAN-D4": -2.4, "LC-ωPBE-D3(BJ)": -0.1, "ωB97M-V in C-PCM": 9.5}, "energy_without_thermal_terms_by_ωB97M-V_kJ_per_mol": -52.3, "centre": "Si6", "centre's_charge": 2.07, "centre's_neighbours": [{"atoms": "Si6–N5", "group": "NH(Si), which leaves", "length_ang": 1.662, "bond_order": 0.86, "charge": -1.25, "hydrogen_bonds_accepted": 0}, {"atoms": "Si6–F7", "group": "F", "length_ang": 1.592, "bond_order": 0.66, "charge": -0.57, "hydrogen_bonds_accepted": 0, "angle_from_the_leaving_atom": 111}, {"atoms": "Si6–F8", "group": "F", "length_ang": 1.597, "bond_order": 0.64, "charge": -0.57, "hydrogen_bonds_accepted": 0, "angle_from_the_leaving_atom": 116}, {"atoms": "Si6–F9", "group": "F", "length_ang": 1.596, "bond_order": 0.65, "charge": -0.57, "hydrogen_bonds_accepted": 0, "angle_from_the_leaving_atom": 114}], "imaginary_modes_counted_as_real_per_cm": ["56i"]}, {"point": "saddle 1", "what": "Between the two ends of its descents, Si6–F10 forms.", "unstable_mode_per_cm": "73i", "that_mode_mostly_changes": ["Si6–F10"], "free_energy_at_25_C_kJ_per_mol": {"ωB97M-V": 12.0, "PBE0-D3(BJ)": 12.1, "r²SCAN-D4": 6.0, "LC-ωPBE-D3(BJ)": 11.1, "ωB97M-V in C-PCM": 20.3}, "energy_without_thermal_terms_by_ωB97M-V_kJ_per_mol": -48.6, "centre": "Si6", "centre's_charge": 2.07, "centre's_neighbours": [{"atoms": "Si6–N5", "group": "NH(Si), which leaves", "length_ang": 1.675, "bond_order": 0.83, "charge": -1.23, "hydrogen_bonds_accepted": 0}, {"atoms": "Si6–F7", "group": "F", "length_ang": 1.589, "bond_order": 0.66, "charge": -0.57, "hydrogen_bonds_accepted": 0, "angle_from_the_leaving_atom": 115}, {"atoms": "Si6–F8", "group": "F", "length_ang": 1.607, "bond_order": 0.63, "charge": -0.59, "hydrogen_bonds_accepted": 0, "angle_from_the_leaving_atom": 107}, {"atoms": "Si6–F9", "group": "F", "length_ang": 1.593, "bond_order": 0.65, "charge": -0.57, "hydrogen_bonds_accepted": 0, "angle_from_the_leaving_atom": 118}, {"atoms": "Si6–F10", "group": "F", "length_ang": 2.788, "bond_order": 0.07, "charge": -0.68, "hydrogen_bonds_accepted": 3, "angle_from_the_leaving_atom": 83}]}, {"point": "intermediate 1", "what": "an adduct", "molecules": "Si₂H₈N₄F₄ + 3 H₂O", "free_energy_at_25_C_kJ_per_mol": {"ωB97M-V": -51.9, "PBE0-D3(BJ)": -50.6, "r²SCAN-D4": -54.2, "LC-ωPBE-D3(BJ)": -54.0, "ωB97M-V in C-PCM": -42.0}, "energy_without_thermal_terms_by_ωB97M-V_kJ_per_mol": -122.7, "centre": "Si6", "centre's_charge": 2.0, "centre's_neighbours": [{"atoms": "Si6–N5", "group": "NH(Si), which leaves", "length_ang": 1.72, "bond_order": 0.75, "charge": -1.2, "hydrogen_bonds_accepted": 0}, {"atoms": "Si6–F7", "group": "F", "length_ang": 1.711, "bond_order": 0.49, "charge": -0.64, "hydrogen_bonds_accepted": 0, "angle_from_the_leaving_atom": 90}, {"atoms": "Si6–F8", "group": "F", "length_ang": 1.639, "bond_order": 0.59, "charge": -0.6, "hydrogen_bonds_accepted": 0, "angle_from_the_leaving_atom": 123}, {"atoms": "Si6–F9", "group": "F", "length_ang": 1.635, "bond_order": 0.6, "charge": -0.6, "hydrogen_bonds_accepted": 0, "angle_from_the_leaving_atom": 124}, {"atoms": "Si6–F10", "group": "F", "length_ang": 1.717, "bond_order": 0.49, "charge": -0.62, "hydrogen_bonds_accepted": 1, "angle_from_the_leaving_atom": 91}]}, {"point": "saddle 2", "what": "Between the two ends of its descents, Si6–O12 forms.", "unstable_mode_per_cm": "84i", "that_mode_mostly_changes": ["Si6–O12"], "free_energy_at_25_C_kJ_per_mol": {"ωB97M-V": -23.1, "PBE0-D3(BJ)": -15.6, "r²SCAN-D4": -23.1, "LC-ωPBE-D3(BJ)": -21.9, "ωB97M-V in C-PCM": -15.2}, "energy_without_thermal_terms_by_ωB97M-V_kJ_per_mol": -89.8, "centre": "Si6", "centre's_charge": 1.98, "centre's_neighbours": [{"atoms": "Si6–N5", "group": "NH(Si), which leaves", "length_ang": 1.751, "bond_order": 0.7, "charge": -1.19, "hydrogen_bonds_accepted": 0}, {"atoms": "Si6–F7", "group": "F", "length_ang": 1.659, "bond_order": 0.57, "charge": -0.61, "hydrogen_bonds_accepted": 0, "angle_from_the_leaving_atom": 154}, {"atoms": "Si6–F8", "group": "F", "length_ang": 1.662, "bond_order": 0.54, "charge": -0.6, "hydrogen_bonds_accepted": 1, "angle_from_the_leaving_atom": 107}, {"atoms": "Si6–F9", "group": "F", "length_ang": 1.681, "bond_order": 0.53, "charge": -0.64, "hydrogen_bonds_accepted": 0, "angle_from_the_leaving_atom": 91}, {"atoms": "Si6–F10", "group": "F", "length_ang": 1.709, "bond_order": 0.49, "charge": -0.63, "hydrogen_bonds_accepted": 0, "angle_from_the_leaving_atom": 88}, {"atoms": "Si6–O12", "group": "OH₂", "length_ang": 2.702, "bond_order": 0.1, "charge": -0.79, "hydrogen_bonds_accepted": 0, "angle_from_the_leaving_atom": 82}]}, {"point": "intermediate 2", "what": "an adduct", "molecules": "Si₂H₁₀N₄OF₄ + 2 H₂O", "free_energy_at_25_C_kJ_per_mol": {"ωB97M-V": -30.1, "PBE0-D3(BJ)": -22.6, "r²SCAN-D4": -32.2, "LC-ωPBE-D3(BJ)": -31.7, "ωB97M-V in C-PCM": -22.7}, "energy_without_thermal_terms_by_ωB97M-V_kJ_per_mol": -106.0, "centre": "Si6", "centre's_charge": 1.94, "centre's_neighbours": [{"atoms": "Si6–N5", "group": "NH(Si), which leaves", "length_ang": 1.791, "bond_order": 0.62, "charge": -1.2, "hydrogen_bonds_accepted": 0}, {"atoms": "Si6–F7", "group": "F", "length_ang": 1.7, "bond_order": 0.52, "charge": -0.65, "hydrogen_bonds_accepted": 0, "angle_from_the_leaving_atom": 173}, {"atoms": "Si6–F8", "group": "F", "length_ang": 1.716, "bond_order": 0.49, "charge": -0.61, "hydrogen_bonds_accepted": 1, "angle_from_the_leaving_atom": 97}, {"atoms": "Si6–F9", "group": "F", "length_ang": 1.693, "bond_order": 0.51, "charge": -0.65, "hydrogen_bonds_accepted": 0, "angle_from_the_leaving_atom": 92}, {"atoms": "Si6–F10", "group": "F", "length_ang": 1.719, "bond_order": 0.47, "charge": -0.64, "hydrogen_bonds_accepted": 0, "angle_from_the_leaving_atom": 89}, {"atoms": "Si6–O12", "group": "OH₂", "length_ang": 1.954, "bond_order": 0.36, "charge": -0.7, "hydrogen_bonds_accepted": 0, "angle_from_the_leaving_atom": 90}]}, {"point": "saddle 3", "what": "Between the two ends of its descents, H22 moves from O13 to N5 and H24 moves from O12 to O13.", "unstable_mode_per_cm": "1085i", "that_mode_mostly_changes": ["O13–H22", "N5–H22"], "free_energy_at_25_C_kJ_per_mol": {"ωB97M-V": -2.4, "PBE0-D3(BJ)": -6.0, "r²SCAN-D4": -19.4, "LC-ωPBE-D3(BJ)": -9.9, "ωB97M-V in C-PCM": 3.6}, "energy_without_thermal_terms_by_ωB97M-V_kJ_per_mol": -71.7, "centre": "Si6", "centre's_charge": 1.96, "centre's_neighbours": [{"atoms": "Si6–N5", "group": "NH₂(Si), which leaves", "length_ang": 1.903, "bond_order": 0.51, "charge": -1.07, "hydrogen_bonds_accepted": 0}, {"atoms": "Si6–F7", "group": "F", "length_ang": 1.69, "bond_order": 0.51, "charge": -0.65, "hydrogen_bonds_accepted": 0, "angle_from_the_leaving_atom": 89}, {"atoms": "Si6–F8", "group": "F", "length_ang": 1.684, "bond_order": 0.53, "charge": -0.64, "hydrogen_bonds_accepted": 0, "angle_from_the_leaving_atom": 174}, {"atoms": "Si6–F9", "group": "F", "length_ang": 1.684, "bond_order": 0.53, "charge": -0.63, "hydrogen_bonds_accepted": 0, "angle_from_the_leaving_atom": 93}, {"atoms": "Si6–F10", "group": "F", "length_ang": 1.701, "bond_order": 0.49, "charge": -0.63, "hydrogen_bonds_accepted": 1, "angle_from_the_leaving_atom": 89}, {"atoms": "Si6–O12", "group": "OH₂", "length_ang": 1.914, "bond_order": 0.4, "charge": -0.72, "hydrogen_bonds_accepted": 0, "angle_from_the_leaving_atom": 89}], "other_changing_bonds": [{"atoms": "N5–H22", "length_ang": 1.276, "bond_order": 0.45}, {"atoms": "O12–H24", "length_ang": 1.042, "bond_order": 0.62}, {"atoms": "O13–H22", "length_ang": 1.246, "bond_order": 0.4}, {"atoms": "O13–H24", "length_ang": 1.485, "bond_order": 0.22}]}, {"point": "intermediate 3", "what": "an adduct", "molecules": "Si₂H₁₀N₄OF₄ + 2 H₂O", "free_energy_at_25_C_kJ_per_mol": {"ωB97M-V": -66.7, "PBE0-D3(BJ)": -59.6, "r²SCAN-D4": -70.6, "LC-ωPBE-D3(BJ)": -69.9, "ωB97M-V in C-PCM": -60.0}, "energy_without_thermal_terms_by_ωB97M-V_kJ_per_mol": -145.5, "centre": "Si6", "centre's_charge": 1.97, "centre's_neighbours": [{"atoms": "Si6–N5", "group": "NH₂(Si), which leaves", "length_ang": 2.041, "bond_order": 0.37, "charge": -0.96, "hydrogen_bonds_accepted": 0}, {"atoms": "Si6–F7", "group": "F", "length_ang": 1.696, "bond_order": 0.51, "charge": -0.65, "hydrogen_bonds_accepted": 0, "angle_from_the_leaving_atom": 87}, {"atoms": "Si6–F8", "group": "F", "length_ang": 1.684, "bond_order": 0.54, "charge": -0.64, "hydrogen_bonds_accepted": 0, "angle_from_the_leaving_atom": 178}, {"atoms": "Si6–F9", "group": "F", "length_ang": 1.697, "bond_order": 0.52, "charge": -0.65, "hydrogen_bonds_accepted": 0, "angle_from_the_leaving_atom": 86}, {"atoms": "Si6–F10", "group": "F", "length_ang": 1.698, "bond_order": 0.49, "charge": -0.64, "hydrogen_bonds_accepted": 0, "angle_from_the_leaving_atom": 87}, {"atoms": "Si6–O12", "group": "OH", "length_ang": 1.758, "bond_order": 0.55, "charge": -0.88, "hydrogen_bonds_accepted": 2, "angle_from_the_leaving_atom": 88}]}, {"point": "saddle 4", "what": "Between the two ends of its descents, Si6–N5 breaks.", "unstable_mode_per_cm": "55i", "that_mode_mostly_changes": ["N5–Si6"], "free_energy_at_25_C_kJ_per_mol": {"ωB97M-V": -57.5, "PBE0-D3(BJ)": -51.3, "r²SCAN-D4": -60.6, "LC-ωPBE-D3(BJ)": -55.9, "ωB97M-V in C-PCM": -54.6}, "energy_without_thermal_terms_by_ωB97M-V_kJ_per_mol": -126.0, "centre": "Si6", "centre's_charge": 2.03, "centre's_neighbours": [{"atoms": "Si6–N5", "group": "NH₂(Si), which leaves", "length_ang": 3.035, "bond_order": 0.06, "charge": -1.03, "hydrogen_bonds_accepted": 0}, {"atoms": "Si6–F7", "group": "F", "length_ang": 1.685, "bond_order": 0.53, "charge": -0.64, "hydrogen_bonds_accepted": 0, "angle_from_the_leaving_atom": 86}, {"atoms": "Si6–F8", "group": "F", "length_ang": 1.634, "bond_order": 0.59, "charge": -0.61, "hydrogen_bonds_accepted": 0, "angle_from_the_leaving_atom": 177}, {"atoms": "Si6–F9", "group": "F", "length_ang": 1.654, "bond_order": 0.57, "charge": -0.6, "hydrogen_bonds_accepted": 0, "angle_from_the_leaving_atom": 73}, {"atoms": "Si6–F10", "group": "F", "length_ang": 1.693, "bond_order": 0.51, "charge": -0.62, "hydrogen_bonds_accepted": 1, "angle_from_the_leaving_atom": 83}, {"atoms": "Si6–O12", "group": "OH", "length_ang": 1.684, "bond_order": 0.67, "charge": -0.88, "hydrogen_bonds_accepted": 1, "angle_from_the_leaving_atom": 75}]}, {"point": "the products' complex", "molecules": "SiHOF₄⁻ + SiH₉N₄⁺ + 2 H₂O", "free_energy_at_25_C_kJ_per_mol": {"ωB97M-V": -67.6, "PBE0-D3(BJ)": -65.6, "r²SCAN-D4": -74.4, "LC-ωPBE-D3(BJ)": -66.9, "ωB97M-V in C-PCM": -63.0}, "energy_without_thermal_terms_by_ωB97M-V_kJ_per_mol": -141.9, "centre": "Si6", "centre's_charge": 2.04, "centre's_neighbours": [{"atoms": "Si6–N5", "group": "NH₂(Si), which leaves", "length_ang": 4.271, "bond_order": 0, "charge": -1.04, "hydrogen_bonds_accepted": 0}, {"atoms": "Si6–F7", "group": "F", "length_ang": 1.636, "bond_order": 0.59, "charge": -0.6, "hydrogen_bonds_accepted": 0}, {"atoms": "Si6–F8", "group": "F", "length_ang": 1.686, "bond_order": 0.52, "charge": -0.65, "hydrogen_bonds_accepted": 0}, {"atoms": "Si6–F9", "group": "F", "length_ang": 1.719, "bond_order": 0.49, "charge": -0.62, "hydrogen_bonds_accepted": 1}, {"atoms": "Si6–F10", "group": "F", "length_ang": 1.638, "bond_order": 0.59, "charge": -0.61, "hydrogen_bonds_accepted": 0}, {"atoms": "Si6–O12", "group": "OH", "length_ang": 1.653, "bond_order": 0.72, "charge": -0.91, "hydrogen_bonds_accepted": 1}]}], "barrier": {"at_25_C_kJ_per_mol": {"ωB97M-V": 49.6, "PBE0-D3(BJ)": 44.6, "r²SCAN-D4": 34.8, "LC-ωPBE-D3(BJ)": 44.1, "ωB97M-V in C-PCM": 45.6}, "range_over_the_methods_kJ_per_mol": 14.8, "that_range_as_percent_of_ωB97M-V's_barrier": 30, "by_ωB97M-V_it_runs": "from intermediate 1 to saddle 3", "its_parts_by_ωB97M-V_kJ_per_mol": {"energy_in_a_vacuum": 61.2, "the_continuum": -10.3, "zero_point_energy": -9.2, "thermal_enthalpy": -6.2, "minus_T_times_entropy": 14.0}, "the_same_rise_by_the_structures'_B3LYP-D4_kJ_per_mol": 48.0}, "rates": [{"celsius": 25, "barrier_by_ωB97M-V_kJ_per_mol": 49.6, "log10_of_the_rate_per_second_with_1_mol_per_L_of_etchant": {"ωB97M-V": 4.1, "PBE0-D3(BJ)": 5.0, "r²SCAN-D4": 6.7, "LC-ωPBE-D3(BJ)": 5.1, "ωB97M-V in C-PCM": 4.8}}, {"celsius": 80, "barrier_by_ωB97M-V_kJ_per_mol": 51.6, "log10_of_the_rate_per_second_with_1_mol_per_L_of_etchant": {"ωB97M-V": 5.2, "PBE0-D3(BJ)": 6.0, "r²SCAN-D4": 7.4, "LC-ωPBE-D3(BJ)": 6.0, "ωB97M-V in C-PCM": 5.8}}], "another_path": {"mechanism": "associative: the centre takes a new group, and the bond breaks afterwards", "points": ["the reactants' complex", "saddle 1", "intermediate 1", {"point": "saddle 5", "what": "Between the two ends of its descents, H26 moves from O12 to N5.", "unstable_mode_per_cm": "937i", "that_mode_mostly_changes": ["N5–H26", "O12–H26"], "free_energy_at_25_C_kJ_per_mol": {"ωB97M-V": 8.5, "PBE0-D3(BJ)": -1.9, "r²SCAN-D4": -7.8, "LC-ωPBE-D3(BJ)": 2.9, "ωB97M-V in C-PCM": 16.8}, "energy_without_thermal_terms_by_ωB97M-V_kJ_per_mol": -56.3, "centre": "Si6", "centre's_charge": 2.03, "centre's_neighbours": [{"atoms": "Si6–N5", "group": "NH(Si), which leaves", "length_ang": 1.784, "bond_order": 0.63, "charge": -1.09, "hydrogen_bonds_accepted": 1}, {"atoms": "Si6–F7", "group": "F", "length_ang": 1.692, "bond_order": 0.51, "charge": -0.63, "hydrogen_bonds_accepted": 0, "angle_from_the_leaving_atom": 91}, {"atoms": "Si6–F8", "group": "F", "length_ang": 1.633, "bond_order": 0.61, "charge": -0.6, "hydrogen_bonds_accepted": 0, "angle_from_the_leaving_atom": 120}, {"atoms": "Si6–F9", "group": "F", "length_ang": 1.634, "bond_order": 0.61, "charge": -0.6, "hydrogen_bonds_accepted": 0, "angle_from_the_leaving_atom": 122}, {"atoms": "Si6–F10", "group": "F", "length_ang": 1.688, "bond_order": 0.53, "charge": -0.65, "hydrogen_bonds_accepted": 0, "angle_from_the_leaving_atom": 90}], "other_changing_bonds": [{"atoms": "N5–H26", "length_ang": 1.326, "bond_order": 0.4}, {"atoms": "O12–H26", "length_ang": 1.204, "bond_order": 0.44}]}, {"point": "intermediate 4", "what": "an adduct", "molecules": "Si₂H₈N₄F₄ + 3 H₂O", "free_energy_at_25_C_kJ_per_mol": {"ωB97M-V": -28.4, "PBE0-D3(BJ)": -29.0, "r²SCAN-D4": -32.4, "LC-ωPBE-D3(BJ)": -30.9, "ωB97M-V in C-PCM": -18.0}, "energy_without_thermal_terms_by_ωB97M-V_kJ_per_mol": -90.7, "centre": "Si6", "centre's_charge": 2.06, "centre's_neighbours": [{"atoms": "Si6–N5", "group": "NH₂(Si), which leaves", "length_ang": 1.919, "bond_order": 0.48, "charge": -0.97, "hydrogen_bonds_accepted": 0}, {"atoms": "Si6–F7", "group": "F", "length_ang": 1.66, "bond_order": 0.57, "charge": -0.62, "hydrogen_bonds_accepted": 0, "angle_from_the_leaving_atom": 180}, {"atoms": "Si6–F8", "group": "F", "length_ang": 1.625, "bond_order": 0.6, "charge": -0.59, "hydrogen_bonds_accepted": 0, "angle_from_the_leaving_atom": 88}, {"atoms": "Si6–F9", "group": "F", "length_ang": 1.627, "bond_order": 0.6, "charge": -0.59, "hydrogen_bonds_accepted": 0, "angle_from_the_leaving_atom": 89}, {"atoms": "Si6–F10", "group": "F", "length_ang": 1.625, "bond_order": 0.61, "charge": -0.59, "hydrogen_bonds_accepted": 0, "angle_from_the_leaving_atom": 88}], "imaginary_modes_counted_as_real_per_cm": ["14i"]}, {"point": "saddle 6", "what": "Between the two ends of its descents, Si6–O12 forms.", "unstable_mode_per_cm": "84i", "that_mode_mostly_changes": ["Si6–O12"], "free_energy_at_25_C_kJ_per_mol": {"ωB97M-V": -17.8, "PBE0-D3(BJ)": -13.9, "r²SCAN-D4": -20.9, "LC-ωPBE-D3(BJ)": -16.3, "ωB97M-V in C-PCM": -11.7}, "energy_without_thermal_terms_by_ωB97M-V_kJ_per_mol": -84.8, "centre": "Si6", "centre's_charge": 2.04, "centre's_neighbours": [{"atoms": "Si6–N5", "group": "NH₂(Si), which leaves", "length_ang": 1.921, "bond_order": 0.49, "charge": -0.96, "hydrogen_bonds_accepted": 0}, {"atoms": "Si6–F7", "group": "F", "length_ang": 1.634, "bond_order": 0.6, "charge": -0.6, "hydrogen_bonds_accepted": 0, "angle_from_the_leaving_atom": 87}, {"atoms": "Si6–F8", "group": "F", "length_ang": 1.658, "bond_order": 0.58, "charge": -0.62, "hydrogen_bonds_accepted": 0, "angle_from_the_leaving_atom": 173}, {"atoms": "Si6–F9", "group": "F", "length_ang": 1.623, "bond_order": 0.59, "charge": -0.59, "hydrogen_bonds_accepted": 0, "angle_from_the_leaving_atom": 92}, {"atoms": "Si6–F10", "group": "F", "length_ang": 1.633, "bond_order": 0.59, "charge": -0.6, "hydrogen_bonds_accepted": 0, "angle_from_the_leaving_atom": 87}, {"atoms": "Si6–O12", "group": "OH₂", "length_ang": 3.144, "bond_order": 0.04, "charge": -0.82, "hydrogen_bonds_accepted": 0, "angle_from_the_leaving_atom": 86}]}, {"point": "intermediate 5", "what": "an adduct", "molecules": "Si₂H₁₀N₄OF₄ + 2 H₂O", "free_energy_at_25_C_kJ_per_mol": {"ωB97M-V": -59.2, "PBE0-D3(BJ)": -56.9, "r²SCAN-D4": -65.7, "LC-ωPBE-D3(BJ)": -63.2, "ωB97M-V in C-PCM": -52.6}, "energy_without_thermal_terms_by_ωB97M-V_kJ_per_mol": -137.9, "centre": "Si6", "centre's_charge": 1.98, "centre's_neighbours": [{"atoms": "Si6–N5", "group": "NH₂(Si), which leaves", "length_ang": 1.977, "bond_order": 0.42, "charge": -0.95, "hydrogen_bonds_accepted": 0}, {"atoms": "Si6–F7", "group": "F", "length_ang": 1.69, "bond_order": 0.5, "charge": -0.63, "hydrogen_bonds_accepted": 0, "angle_from_the_leaving_atom": 88}, {"atoms": "Si6–F8", "group": "F", "length_ang": 1.682, "bond_order": 0.52, "charge": -0.64, "hydrogen_bonds_accepted": 0, "angle_from_the_leaving_atom": 88}, {"atoms": "Si6–F9", "group": "F", "length_ang": 1.679, "bond_order": 0.53, "charge": -0.64, "hydrogen_bonds_accepted": 0, "angle_from_the_leaving_atom": 89}, {"atoms": "Si6–F10", "group": "F", "length_ang": 1.672, "bond_order": 0.55, "charge": -0.63, "hydrogen_bonds_accepted": 0, "angle_from_the_leaving_atom": 177}, {"atoms": "Si6–O12", "group": "OH₂", "length_ang": 1.861, "bond_order": 0.43, "charge": -0.72, "hydrogen_bonds_accepted": 0, "angle_from_the_leaving_atom": 87}]}, {"point": "saddle 7", "what": "Between the two ends of its descents, H24 moves from O12 to N3.", "unstable_mode_per_cm": "904i", "that_mode_mostly_changes": ["N3–H24", "O12–H24"], "free_energy_at_25_C_kJ_per_mol": {"ωB97M-V": -56.9, "PBE0-D3(BJ)": -58.0, "r²SCAN-D4": -68.8, "LC-ωPBE-D3(BJ)": -64.1, "ωB97M-V in C-PCM": -49.6}, "energy_without_thermal_terms_by_ωB97M-V_kJ_per_mol": -126.0, "centre": "Si6", "centre's_charge": 1.97, "centre's_neighbours": [{"atoms": "Si6–N5", "group": "NH₂(Si), which leaves", "length_ang": 2.022, "bond_order": 0.39, "charge": -0.96, "hydrogen_bonds_accepted": 0}, {"atoms": "Si6–F7", "group": "F", "length_ang": 1.7, "bond_order": 0.49, "charge": -0.64, "hydrogen_bonds_accepted": 0, "angle_from_the_leaving_atom": 87}, {"atoms": "Si6–F8", "group": "F", "length_ang": 1.688, "bond_order": 0.52, "charge": -0.65, "hydrogen_bonds_accepted": 0, "angle_from_the_leaving_atom": 87}, {"atoms": "Si6–F9", "group": "F", "length_ang": 1.69, "bond_order": 0.52, "charge": -0.64, "hydrogen_bonds_accepted": 0, "angle_from_the_leaving_atom": 87}, {"atoms": "Si6–F10", "group": "F", "length_ang": 1.675, "bond_order": 0.54, "charge": -0.64, "hydrogen_bonds_accepted": 0, "angle_from_the_leaving_atom": 179}, {"atoms": "Si6–O12", "group": "OH₂", "length_ang": 1.794, "bond_order": 0.5, "charge": -0.81, "hydrogen_bonds_accepted": 0, "angle_from_the_leaving_atom": 87}], "other_changing_bonds": [{"atoms": "N3–H24", "length_ang": 1.288, "bond_order": 0.42}, {"atoms": "O12–H24", "length_ang": 1.219, "bond_order": 0.41}]}, "intermediate 3", "saddle 4", "the products' complex"], "barrier_at_25_C_kJ_per_mol": {"ωB97M-V": 60.4, "PBE0-D3(BJ)": 48.7, "r²SCAN-D4": 46.3, "LC-ωPBE-D3(BJ)": 56.9, "ωB97M-V in C-PCM": 58.8}}, "net_reaction": {"about": "That bond's reaction with the neutral reagent, between separate molecules in the continuum with no explicit water, each at 1 mol/L but for water, which is pure. Against eight measured equilibria, ωB97M-V's net reactions are 28 kJ/mol (109%) too favourable for the four in which HF replaces a borate's OH, and 6 (47%) off on average for the rest. Against the NBS tables (Wagman et al., J. Phys. Chem. Ref. Data 11, Suppl. 2, 1982), ωB97M-V in SMD hydrates a lone HF 14 kJ/mol (43%) too weakly, and a water 4 kJ/mol (16%) too strongly, which by itself makes the side with HF too high.", "smiles": "F + N[Si](N)(N)N[Si](F)(F)F >> F[Si](F)(F)F + N[Si](N)(N)N", "free_energy_at_25_C_kJ_per_mol": {"ωB97M-V": -30.4, "PBE0-D3(BJ)": -27.1, "r²SCAN-D4": -36.3, "LC-ωPBE-D3(BJ)": -23.5, "CCSD(T)": -35.8, "ωB97M-V in C-PCM": -34.6}, "energy_without_thermal_terms_by_ωB97M-V_kJ_per_mol": -21.5}, "other_saddles_or_held_points": {"about": "These are the structures' own B3LYP-D4 energies, with no thermal terms, above the reactants' complex. None is on the paths above.", "list": [{"between": ["an adduct", "an adduct"], "is_a_saddle": true, "energy_kJ_per_mol": -8.4, "changing_bonds_ang": ["N–H 1.32", "F–H 1.40", "O–H 1.21", "O–H 1.05"]}, {"between": ["intermediate 3", "an adduct"], "is_a_saddle": true, "energy_kJ_per_mol": -4.0, "changing_bonds_ang": ["Si–F 2.52"]}, {"between": ["the reactants' complex", "an adduct"], "is_a_saddle": true, "energy_kJ_per_mol": 4.7, "changing_bonds_ang": ["Si–O 3.04"]}, {"between": ["the reactants' complex", "an adduct"], "is_a_saddle": true, "energy_kJ_per_mol": 13.8, "changing_bonds_ang": ["Si–O 2.27", "F–H 1.46", "O–H 1.03"]}]}, "starts_in_the_search": 9706, "doubts": ["Some of these results are doubtful; see the notes after them."], "series": ["SiF₃ bound to N, in which what changes is the group that leaves", "SiF₃–NHSi(NH₂)₃ with each etchant"], "structures_ang": {"the separate cluster": ["N 0.958 1.540 -1.154", "Si -0.173 0.371 -0.635", "N -1.023 1.132 0.652", "N -0.908 -0.220 -2.062", "N 0.402 -1.086 0.161", "Si 0.631 -1.305 1.794", "F -0.702 -1.359 2.674", "F 1.518 -0.186 2.509", "F 1.370 -2.691 2.084", "H 1.450 2.126 -0.484", "H 1.519 1.382 -1.987", "H -1.227 2.128 0.588", "H -1.792 0.649 1.112", "H -1.236 0.429 -2.774", "H -1.487 -1.055 -2.037", "H 0.701 -1.854 -0.442"], "the reactants' complex": ["N 2.763 -0.489 -0.139", "Si 1.177 -1.062 -0.169", "N 0.521 -0.652 1.491", "N 1.109 -2.716 -0.478", "N 0.110 -0.203 -1.210", "Si 0.494 0.990 -2.302", "F -0.781 1.426 -3.150", "F 1.070 2.343 -1.678", "F 1.612 0.563 -3.358", "F -2.529 -0.280 -0.627", "O -2.152 -1.565 1.559", "O 0.158 2.149 1.569", "O -2.099 2.172 0.047", "H 3.489 -0.869 -0.742", "H 3.043 0.379 0.311", "H 1.090 -1.037 2.253", "H -0.457 -1.014 1.618", "H 1.638 -3.399 0.059", "H 0.324 -3.135 -0.970", "H -0.923 -0.309 -1.032", "H 0.838 2.589 1.037", "H 0.464 0.388 1.622", "H -2.689 -1.164 2.259", "H -0.665 2.194 1.016", "H -2.387 -1.065 0.720", "H -2.339 1.230 -0.196", "H -2.879 2.536 0.490"], "saddle 1": ["N 0.849 1.640 2.527", "Si 0.750 0.461 1.327", "N 0.799 1.137 -0.367", "N 2.085 -0.567 1.337", "N -0.840 -0.220 1.420", "Si -1.533 -1.651 0.893", "F -0.520 -2.853 0.666", "F -2.495 -2.174 2.069", "F -2.553 -1.584 -0.329", "F -0.062 -1.106 -1.412", "O -1.629 2.485 -1.097", "O 2.221 -2.347 -1.206", "O -1.816 0.286 -2.736", "H 0.037 2.142 2.877", "H 1.716 2.139 2.711", "H 0.021 1.807 -0.545", "H 0.601 0.318 -1.002", "H 2.309 -1.153 0.529", "H 2.380 -1.005 2.208", "H -1.475 0.315 2.020", "H -1.152 -0.302 -2.279", "H -2.290 2.382 -0.396", "H -1.784 1.720 -1.708", "H 1.342 -1.903 -1.349", "H -1.430 0.480 -3.603", "H 2.785 -2.026 -1.924", "H 1.685 1.578 -0.632"], "intermediate 1": ["N -2.168 -1.842 -1.292", "Si -1.060 -0.618 -0.929", "N -1.939 0.803 -0.144", "N -0.350 0.143 -2.292", "N 0.154 -1.091 0.166", "Si 0.054 -1.458 1.843", "F -1.652 -1.336 1.778", "F 0.076 -0.307 3.009", "F -0.081 -2.979 2.430", "F 1.762 -1.580 1.963", "O 1.810 1.727 -1.092", "O 3.436 0.115 0.535", "O -0.020 2.683 0.691", "H -2.859 -1.729 -2.031", "H -2.485 -2.494 -0.577", "H -2.455 0.481 0.685", "H -2.625 1.252 -0.764", "H 0.093 -0.463 -2.984", "H -0.892 0.857 -2.782", "H 1.097 -1.039 -0.217", "H 0.275 2.443 1.583", "H 2.367 1.117 -0.555", "H 1.157 1.154 -1.556", "H 2.909 -0.459 1.127", "H 3.953 0.681 1.129", "H -1.271 1.548 0.185", "H 0.715 2.391 0.090"], "saddle 2": ["N 1.193 0.052 -1.748", "Si 0.687 0.744 -0.257", "N 0.751 2.427 -0.410", "N 1.965 0.210 0.989", "N -0.788 0.238 0.392", "Si -1.259 -1.339 0.991", "F -1.879 -2.870 0.838", "F -0.773 -1.407 2.579", "F -2.808 -0.781 1.331", "F 0.215 -1.956 0.384", "O 0.859 0.624 3.607", "O -2.278 -1.578 -1.500", "O -1.057 0.009 -3.433", "H -0.230 0.112 -2.889", "H 1.962 0.519 -2.233", "H 1.448 2.888 -0.992", "H 0.399 3.045 0.316", "H 1.690 0.482 1.959", "H 2.891 0.612 0.800", "H -1.525 0.941 0.389", "H 2.072 -0.812 0.997", "H 0.178 -0.043 3.396", "H 0.370 1.456 3.697", "H -2.133 -2.492 -1.785", "H 1.367 -0.954 -1.748", "H -1.869 -1.024 -2.205", "H -1.449 0.894 -3.466"], "intermediate 2": ["N 1.288 0.285 -1.807", "Si 0.716 0.842 -0.274", "N 0.861 2.528 -0.252", "N 1.926 0.095 0.932", "N -0.790 0.333 0.265", "Si -1.349 -1.316 0.688", "F -1.914 -2.908 0.875", "F -0.714 -1.350 2.281", "F -2.839 -0.726 1.232", "F 0.118 -1.946 0.050", "O 0.720 0.580 3.510", "O -2.159 -1.496 -1.081", "O -1.031 -0.402 -3.171", "H -0.178 -0.071 -2.769", "H 1.870 0.934 -2.339", "H 1.639 3.013 -0.692", "H 0.414 3.096 0.463", "H 1.680 0.360 1.908", "H 2.898 0.375 0.758", "H -1.494 1.063 0.350", "H 1.888 -0.932 0.890", "H 0.067 -0.064 3.161", "H 0.251 1.428 3.526", "H -2.349 -2.416 -1.324", "H 1.714 -0.642 -1.845", "H -1.723 -1.055 -1.880", "H -1.510 0.392 -3.454"], "saddle 3": ["N -0.508 0.835 1.625", "Si 0.957 -0.146 1.096", "N 0.831 -1.509 2.088", "N 2.418 0.638 1.360", "N 0.644 -0.355 -0.609", "Si 0.776 1.055 -1.881", "F 1.096 -0.105 -3.068", "F 0.737 2.274 -3.042", "F 2.412 1.299 -1.565", "F 0.313 2.161 -0.674", "O -2.804 -0.787 1.334", "O -1.090 0.838 -2.249", "O -1.665 -1.250 -1.019", "H -0.630 1.642 0.998", "H -1.398 0.273 1.600", "H 1.622 -2.138 2.207", "H -0.055 -1.990 2.236", "H 2.840 1.221 0.642", "H -1.647 -2.086 -1.507", "H 1.264 -1.097 -0.954", "H 2.830 0.759 2.282", "H -0.496 -0.909 -0.756", "H -2.767 -1.572 1.900", "H -1.492 -0.047 -1.872", "H -0.407 1.196 2.581", "H -2.475 -1.089 0.440", "H -1.304 0.889 -3.195"], "intermediate 3": ["N -0.210 0.758 -1.263", "Si -0.667 1.546 0.318", "N 0.582 2.111 1.283", "N -1.674 2.817 -0.141", "N -1.421 0.153 1.139", "Si -0.395 -1.600 1.334", "F -1.898 -2.331 1.623", "F 0.450 -3.038 1.567", "F -0.261 -1.191 2.976", "F 1.017 -0.719 0.999", "O 2.511 0.358 -1.866", "O -0.573 -1.836 -0.400", "O 1.694 -2.262 -1.841", "H -0.682 1.160 -2.081", "H 0.822 0.786 -1.457", "H 1.223 1.474 1.747", "H 0.958 3.048 1.171", "H -2.300 2.756 -0.942", "H 0.875 -2.181 -1.286", "H -1.694 0.424 2.090", "H -1.999 3.503 0.538", "H 3.109 0.528 -1.122", "H 2.339 -0.617 -1.841", "H -0.438 -0.265 -1.212", "H -1.325 -2.396 -0.637", "H 2.258 -2.893 -1.370", "H -2.302 -0.093 0.674"], "saddle 4": ["N -0.579 0.267 1.578", "Si 1.213 -0.088 1.348", "N 1.476 -1.204 2.605", "N 2.237 1.230 1.581", "N 1.215 -0.466 -0.315", "Si 0.044 1.775 -1.993", "F 1.354 1.529 -3.023", "F -0.575 3.041 -2.819", "F 1.088 2.482 -0.922", "F -1.127 1.807 -0.771", "O -1.998 -2.065 0.929", "O -0.684 0.366 -2.559", "O -2.725 -1.066 -1.485", "H -1.152 -0.603 1.429", "H -0.804 0.630 2.511", "H 2.423 -1.502 2.830", "H 0.811 -1.953 2.787", "H 2.299 1.968 0.885", "H -2.978 -1.714 -2.159", "H 2.108 -0.563 -0.795", "H 2.545 1.524 2.504", "H 0.540 -1.130 -0.689", "H -1.385 -2.806 0.802", "H -1.981 -0.550 -1.887", "H -0.912 0.951 0.878", "H -2.258 -1.782 0.014", "H -0.194 -0.077 -3.266"], "the products' complex": ["N -1.114 -1.699 0.114", "Si 0.373 -1.444 1.184", "N 0.013 -2.442 2.507", "N 1.611 -1.762 0.033", "N 0.553 0.139 1.713", "Si -2.005 1.747 -1.307", "F -2.796 2.595 -2.461", "F -3.356 0.757 -1.109", "F -0.679 2.826 -1.485", "F -2.162 2.263 0.240", "O 1.606 2.547 -0.016", "O -1.079 0.431 -1.684", "O 1.620 0.426 -1.836", "H -1.988 -1.633 0.649", "H -1.131 -2.614 -0.356", "H 0.584 -2.399 3.350", "H -0.378 -3.374 2.379", "H 2.572 -1.693 0.375", "H 1.530 -2.609 -0.532", "H 0.056 0.495 2.525", "H 1.821 1.181 -1.243", "H 2.195 3.316 -0.015", "H 0.791 2.838 -0.473", "H -1.161 -0.965 -0.637", "H -0.102 0.553 -1.822", "H 0.957 0.884 1.145", "H 1.667 -0.362 -1.240"], "saddle 5": ["N 0.287 -2.161 0.082", "Si 0.636 -0.662 0.864", "N 0.733 -0.933 2.546", "N 1.956 0.012 -0.035", "N -0.741 0.453 0.639", "Si -0.873 2.084 1.352", "F 0.812 2.239 1.360", "F -0.975 3.387 0.371", "F -0.889 2.321 2.968", "F -2.556 1.958 1.354", "O -1.731 -1.930 -1.925", "O -1.198 0.661 -1.838", "O 1.294 0.698 -2.665", "H -0.019 -2.935 0.671", "H 0.972 -2.504 -0.592", "H 0.673 -0.163 3.209", "H 1.351 -1.661 2.901", "H 2.272 0.923 0.301", "H 2.770 -0.600 -0.119", "H -1.605 -0.058 0.856", "H 1.674 1.571 -2.846", "H -1.091 -2.074 -1.177", "H -2.601 -2.165 -1.568", "H -1.506 -0.276 -2.023", "H -0.297 0.746 -2.282", "H -0.949 0.609 -0.661", "H 1.601 0.458 -1.744"], "intermediate 4": ["N 1.213 -1.663 1.332", "Si -0.103 -0.662 0.869", "N -1.446 -1.673 0.705", "N -0.616 0.704 1.779", "N 0.473 0.063 -0.699", "Si 1.823 1.420 -0.842", "F 2.986 2.598 -0.975", "F 0.775 2.468 -0.175", "F 2.788 0.518 0.106", "F 1.815 1.179 -2.449", "O -1.822 1.216 -1.995", "O 1.791 -3.253 -0.999", "O -2.862 1.858 0.460", "H 2.130 -1.228 1.433", "H 1.051 -2.299 2.113", "H -1.367 -2.626 0.360", "H -2.388 -1.304 0.598", "H -0.967 0.504 2.717", "H -2.095 1.492 0.973", "H 0.785 -0.724 -1.282", "H -0.007 1.521 1.822", "H -2.401 0.558 -2.407", "H -0.363 0.436 -1.204", "H 1.613 -2.740 -0.173", "H 2.331 -2.657 -1.540", "H -2.851 2.811 0.634", "H -2.287 1.483 -1.163"], "saddle 6": ["N -0.443 0.642 1.907", "Si 1.067 0.090 1.279", "N 1.276 -1.473 1.893", "N 2.538 0.916 1.484", "N 0.807 0.146 -0.528", "Si 0.289 1.731 -1.481", "F 1.135 1.142 -2.749", "F -0.279 2.971 -2.424", "F 1.226 2.677 -0.553", "F -1.188 1.555 -0.805", "O -2.434 -1.261 1.286", "O -1.506 -0.159 -3.239", "O -1.245 -1.863 -1.070", "H -1.772 -0.562 1.542", "H -0.487 0.716 2.924", "H 2.156 -1.975 1.808", "H 0.492 -2.097 2.064", "H 2.699 1.813 1.032", "H -1.021 -2.805 -1.100", "H 1.683 -0.185 -0.950", "H 3.033 0.853 2.370", "H 0.117 -0.598 -0.764", "H -3.273 -0.788 1.179", "H -1.463 -0.836 -2.527", "H -0.853 1.483 1.500", "H -1.754 -1.724 -0.229", "H -0.801 -0.410 -3.853"], "intermediate 5": ["N -2.329 0.130 -0.742", "Si -0.745 -0.309 -1.246", "N 0.116 1.178 -1.494", "N -0.670 -1.468 -2.480", "N 0.006 -1.094 0.199", "Si 1.974 -1.180 0.364", "F 2.052 -1.045 -1.319", "F 1.769 -1.171 2.033", "F 1.881 -2.855 0.285", "F 3.640 -1.168 0.503", "O -1.926 1.549 1.719", "O 1.939 0.680 0.407", "O 0.708 1.844 2.382", "H -2.835 0.797 -1.328", "H -2.111 1.059 0.877", "H 0.598 1.279 -2.389", "H -0.387 2.042 -1.289", "H -1.326 -1.424 -3.258", "H 1.536 1.095 1.241", "H -0.330 -2.061 0.267", "H 0.226 -1.857 -2.768", "H -2.421 1.070 2.401", "H -0.252 1.709 2.166", "H 1.358 1.030 -0.355", "H -2.966 -0.623 -0.477", "H 0.835 1.431 3.250", "H -0.341 -0.640 1.052"], "saddle 7": ["N -2.321 0.176 -0.779", "Si -0.753 -0.355 -1.219", "N 0.203 1.137 -1.394", "N -0.675 -1.437 -2.507", "N -0.017 -1.139 0.210", "Si 1.999 -1.142 0.373", "F 2.036 -1.085 -1.326", "F 1.787 -1.139 2.047", "F 1.914 -2.829 0.331", "F 3.670 -1.149 0.490", "O -1.956 1.496 1.764", "O 1.918 0.650 0.349", "O 0.692 1.929 2.379", "H -2.751 0.902 -1.355", "H -2.125 1.046 0.900", "H 0.643 1.246 -2.312", "H -0.308 2.001 -1.191", "H -1.362 -1.410 -3.257", "H 1.567 1.071 1.180", "H -0.306 -2.121 0.259", "H 0.207 -1.852 -2.801", "H -2.389 0.933 2.425", "H -0.261 1.744 2.184", "H 1.143 1.004 -0.522", "H -3.022 -0.537 -0.569", "H 0.842 1.573 3.267", "H -0.374 -0.713 1.073"]}, "notes_on_the_results": {"doubts": ["Another path's highest level is nearly as low, and its barrier differs by over 10 kJ/mol. Which of the two is taken is uncertain."]}, "run_times": ["search by a learned potential (OrbMol-v2) plus a model of solvation (27 atoms): 798 s on 32 vCPUs (AMD EPYC).", "convergence of saddles, with the descents to their ends, by B3LYP-D4 in C-PCM water, in PySCF, 11 runs (27 atoms): 260 to 807 s each on 8 vCPUs (AMD EPYC, Intel Xeon).", "relaxation of the lowest candidates by B3LYP-D4 in C-PCM water, in PySCF, 9 runs (16 to 27 atoms): 146 to 548 s each on 8 vCPUs (AMD EPYC, Intel Xeon).", "vibrations by B3LYP-D4 in C-PCM water, in PySCF, 14 runs (27 atoms): 417 to 794 s each on 32 vCPUs (AMD EPYC, Intel Xeon).", "def2-TZVPD single points in PySCF, in four functionals in SMD water, and in ωB97M-V also in C-PCM and a vacuum, 17 runs (27 atoms): 491 to 621 s each on 8 vCPUs (AMD EPYC, Intel Xeon).", "search by a learned potential (OrbMol-v2) plus a model of solvation, 3 runs (11 to 16 atoms): 157 to 238 s each on 16 vCPUs (AMD EPYC, Intel Xeon).", "vibrations by B3LYP-D4 in C-PCM water, in PySCF (16 atoms): 237 s on 16 vCPUs (AMD EPYC).", "relaxation of the lowest candidates by B3LYP-D4 in C-PCM water, in PySCF, 4 runs (2 to 13 atoms): 12 to 117 s each on 4 vCPUs (AMD EPYC, Intel Xeon).", "vibrations by B3LYP-D4 in C-PCM water, in PySCF, 4 runs (2 to 13 atoms): 7 to 189 s each on 4 vCPUs (AMD EPYC).", "search by a learned potential (OrbMol-v2) plus a model of solvation, 2 runs (2 to 5 atoms): 11 to 22 s each on 4 vCPUs (AMD EPYC, Intel Xeon).", "def2-TZVPD single points in PySCF, in four functionals in SMD water, and in ωB97M-V also in C-PCM and a vacuum, 5 runs (2 to 16 atoms): 11 to 313 s each on 4 vCPUs (AMD EPYC, Intel Xeon)."]}